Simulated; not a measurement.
{"material": "amorphous SiO₂/largely crystalline HfO₂ with an oxide layer of 50% Sn and 50% Zr", "family": "dipole layers between amorphous silica and largely crystalline hafnia", "design": {"dopant": "Zr", "codopant": "Sn", "share": 50}, "added_cations_1e14_per_cm2": {"Sn": 3.63, "Zr": 3.63}, "method": "Learned potentials made this structure. NEP89 quenched the two films, and PET-MAD relaxed them, and then, with every mass set to 25 u, melted the middle of the stack at 5000 K, held it at 3200 K for 4.5 ps, cooled it to 1400 K in 9 ps and then to 100 K, and relaxed it. r²SCAN at 500 eV (PAW, Γ point, dipole correction) then relaxed it for up to 12 steps, towards 0.12 eV/Å. Atoms tagged 0 stayed where the potentials put them, and those tagged 2 moved as one body. The undoped stacks' and crystalline oxides' values were calculated beforehand in the DFT code, with the same PAW files. A threshold shift is the vacuum step of a blank, which is the same stack with a layer of HfO₂, less this stack's.", "check_against_measurements": "This method missed its check: for six elements, differences between mean shifts were 0.32 V off, where 0.25 was allowed and predicting no change gives 0.44. That supports a large change's direction, and not its size. The other quantities are unchecked. No measured shift was compared for Sn. No measured shift was compared for Zr.", "limits": "There is no silicon channel, gate metal or fixed charge, and the layer was put at the interface by hand. The potentials have no explicit long-range electrostatics. PET-MAD's energies favour large dipoles more than r²SCAN's do, so it probably exaggerates differences between layers. The slab's free faces can set its gap. The melt's height is fixed by an assumed volume for each oxide, which the added thickness mostly repeats.", "note": "This is one small glass. Its step scatters from glass to glass by 0.6 to 1.2 V, depending on the layer, so only the mean of many is a prediction. A state's shares are as the DFT code divides it among the atoms, and another division would give other shares.", "zero_of_the_shifts": "The blank only adds HfO₂ to HfO₂, which should shift nothing, yet its vacuum step lies 0.26 ± 0.05 V from that of the stack with no layer, for an unknown cause. So the zero of these shifts is unsure by about that much, and those from the blank were mostly more negative than the measured ones. This layer's mean shift is negative from the blank and positive from the stack with no layer, so the calculation doesn't show which way it moves a threshold.", "threshold_shift_of_all_cells_V": {"mean": -0.092, "standard_error": 0.066, "cells": 121, "mean_from_the_stack_with_no_layer": 0.193}, "r2SCAN": {"vacuum_step_hafnia_less_silica_eV": -2.194, "slab_gap_eV": 2.87, "highest_filled_state_shares": {"Si": 0.02, "O": 0.96, "Hf": 0.0, "Sn": 0.01, "Zr": 0.01}, "lowest_empty_state_shares": {"Si": 0.01, "O": 0.54, "Hf": 0.05, "Sn": 0.35, "Zr": 0.05}, "threshold_shift_V": 1.233, "largest_force_left_eV_per_angstrom": 0.075, "dopants": {"Sn": {"effective_coordination_number": 4.84, "oxygen_bond_angstrom": 2.025, "share_of_its_oxygens_on_Si": 0.29, "share_of_its_oxygens_on_Hf": 0.35}, "Zr": {"effective_coordination_number": 4.82, "oxygen_bond_angstrom": 2.062, "share_of_its_oxygens_on_Si": 0.35, "share_of_its_oxygens_on_Hf": 0.45}}, "Si_O_Si_bridges": 43, "oxygens_on_one_Si": 10, "O_O_bonds": 0}, "structure_from_the_learned_potentials": {"cell_angstrom": [10.5, 10.5, 29.0], "elements": "Si O Si O O Si Si O Si O O O O Si O Si O O O O Si O Si O O Si Si Si O O O O Si O O Si O O O Si O O O Si O Si O O O O O O O Si Si O O O O O O O Si Si Si O Si O O Si O O Hf Hf Hf Hf Hf O O O Hf Hf O Hf Hf O O O O O O Hf O O O O O O Hf Hf O Hf O O O O O O Hf O O O Hf O Hf O Hf Hf O O O O O Hf O Hf O O O O O Hf Hf O Hf Hf O O O O O O O O O Sn Sn O O O O O O Zr Zr O O Sn O O O O O Zr O O Zr Sn", "tags": "111100101001000000000101111000010101001010100010101100110001111111110011222122222111221121121212111112121112121222121121221212121221122121112122111111111111111111111111", "positions_angstrom": [[6.946, 4.74, 8.801], [9.428, 10.423, 14.421], [1.982, 1.577, 14.343], [2.663, 0.32, 13.67], [0.617, 8.298, 5.543], [5.634, 7.336, 8.224], [4.264, 4.855, 9.877], [6.863, 6.361, 8.674], [7.951, 7.392, 12.176], [8.092, 10.269, 7.62], [0.619, 5.64, 5.679], [4.804, 8.161, 9.341], [3.835, 1.949, 5.053], [0.667, 4.243, 6.509], [4.625, 6.351, 7.398], [8.202, 0.136, 6.025], [4.425, 3.103, 7.294], [7.179, 9.641, 5.213], [0.771, 4.534, 8.108], [8.822, 2.155, 8.254], [4.677, 1.736, 8.133], [5.509, 4.122, 9.178], [8.435, 2.931, 6.887], [2.256, 9.027, 9.619], [0.659, 2.322, 13.581], [4.837, 6.8, 12.06], [3.361, 2.39, 10.991], [1.352, 7.004, 6.139], [7.817, 1.752, 5.902], [5.42, 7.312, 5.052], [9.778, 3.491, 6.187], [9.831, 8.505, 9.406], [3.579, 0.453, 5.696], [8.314, 6.909, 13.693], [2.006, 3.444, 6.076], [3.714, 8.859, 10.304], [9.753, 10.49, 5.545], [1.272, 7.04, 7.773], [3.541, 7.79, 11.562], [5.799, 8.831, 5.618], [4.341, 10.1, 11.067], [2.869, 7.014, 5.591], [4.263, 1.969, 12.242], [7.788, 0.97, 8.668], [6.238, 1.427, 8.457], [0.658, 9.84, 6.041], [7.993, 4.223, 9.895], [2.009, 0.063, 5.486], [1.219, 6.223, 10.418], [0.725, 9.852, 7.65], [8.074, 0.245, 10.085], [0.154, 10.433, 10.405], [3.978, 0.544, 7.274], [3.627, 3.347, 5.899], [0.796, 3.218, 12.184], [3.541, 3.997, 10.989], [5.976, 8.555, 7.211], [4.214, 4.76, 5.3], [7.401, 4.099, 7.41], [1.503, 4.546, 12.73], [8.67, 6.266, 11.244], [3.801, 1.847, 9.515], [8.564, 4.63, 11.329], [1.521, 5.808, 8.882], [9.199, 9.623, 10.473], [5.082, 5.963, 10.712], [0.725, 9.407, 9.205], [9.872, 3.687, 11.572], [4.566, 9.791, 5.135], [4.319, 6.324, 5.795], [1.73, 2.303, 11.224], [3.082, 5.358, 8.911], [6.773, 4.354, 22.417], [9.36, 2.601, 23.515], [4.11, 9.604, 23.508], [4.681, 3.042, 15.675], [9.362, 9.601, 23.513], [8.213, 0.855, 23.941], [5.364, 6.102, 21.932], [2.642, 6.103, 22.128], [1.526, 4.354, 22.419], [5.513, 6.13, 19.791], [5.892, 4.429, 15.065], [0.074, 2.628, 19.831], [9.359, 6.1, 23.515], [5.404, 4.357, 23.892], [9.884, 4.799, 14.727], [1.415, 4.299, 20.33], [0.154, 7.856, 23.881], [0.862, 10.09, 17.973], [4.216, 3.792, 17.387], [1.526, 7.854, 22.412], [3.59, 9.842, 19.43], [8.212, 4.354, 23.943], [1.266, 5.566, 18.065], [0.153, 4.35, 23.889], [3.705, 5.726, 19.436], [1.242, 0.804, 20.283], [2.663, 4.255, 18.581], [2.576, 0.812, 18.491], [5.741, 0.667, 18.237], [6.775, 7.849, 22.413], [9.368, 4.281, 19.879], [2.639, 2.606, 22.131], [6.603, 0.802, 20.357], [7.387, 9.977, 16.377], [8.155, 6.293, 16.101], [0.115, 2.596, 21.933], [5.622, 2.463, 19.677], [7.894, 6.1, 22.121], [6.371, 7.882, 20.32], [5.361, 2.612, 21.932], [6.777, 0.854, 22.413], [2.639, 9.605, 22.12], [10.4, 9.728, 19.75], [5.402, 0.856, 23.88], [5.469, 9.619, 19.68], [7.797, 7.754, 17.518], [8.213, 7.847, 23.941], [6.608, 6.056, 18.118], [7.889, 2.606, 22.127], [2.963, 7.858, 23.938], [9.012, 6.594, 18.75], [4.11, 2.606, 23.518], [3.683, 2.34, 19.451], [1.524, 0.854, 22.414], [0.808, 7.927, 20.154], [2.963, 0.852, 23.939], [8.284, 2.71, 14.731], [0.112, 9.605, 21.928], [5.404, 7.854, 23.884], [8.077, 4.636, 18.385], [7.84, 0.77, 18.153], [2.962, 4.357, 23.948], [4.112, 6.104, 23.517], [0.22, 6.039, 19.664], [5.362, 9.6, 21.925], [8.604, 9.349, 18.72], [9.269, 1.118, 19.614], [6.428, 4.352, 20.203], [0.119, 6.099, 21.934], [9.244, 1.286, 16.822], [0.153, 0.849, 23.887], [7.886, 9.601, 22.131], [9.411, 3.918, 17.174], [9.888, 6.828, 14.966], [4.628, 0.158, 12.958], [7.524, 4.402, 12.547], [9.81, 8.252, 16.385], [7.176, 2.768, 18.321], [1.344, 2.581, 18.254], [4.907, 9.448, 14.564], [6.3, 7.478, 12.276], [1.993, 6.352, 12.379], [7.69, 4.77, 14.455], [8.578, 8.818, 11.744], [3.936, 6.071, 13.16], [7.609, 0.713, 14.593], [0.883, 7.246, 13.762], [6.623, 0.462, 12.956], [1.075, 1.261, 15.7], [5.813, 8.574, 17.854], [3.506, 0.599, 16.782], [5.176, 10.044, 16.395], [2.961, 2.796, 14.768], [5.858, 1.426, 15.544], [10.06, 2.922, 15.633], [10.344, 10.186, 16.176]]}, "structure_after_r2SCAN": {"cell_angstrom": [10.5, 10.5, 29.0], "elements": "Si O Si O O Si Si O Si O O O O Si O Si O O O O Si O Si O O Si Si Si O O O O Si O O Si O O O Si O O O Si O Si O O O O O O O Si Si O O O O O O O Si Si Si O Si O O Si O O Hf Hf Hf Hf Hf O O O Hf Hf O Hf Hf O O O O O O Hf O O O O O O Hf Hf O Hf O O O O O O Hf O O O Hf O Hf O Hf Hf O O O O O Hf O Hf O O O O O Hf Hf O Hf Hf O O O O O O O O O Sn Sn O O O O O O Zr Zr O O Sn O O O O O Zr O O Zr Sn", "tags": "111100101001000000000101111000010101001010100010101100110001111111110011222122222111221121121212111112121112121222121121221212121221122121112122111111111111111111111111", "positions_angstrom": [[6.931, 4.739, 8.79], [9.204, 10.237, 14.378], [1.762, 1.346, 14.237], [2.445, 0.106, 13.539], [0.617, 8.298, 5.543], [5.634, 7.336, 8.224], [4.254, 4.838, 9.91], [6.863, 6.361, 8.674], [7.875, 7.367, 12.236], [8.092, 10.269, 7.62], [0.619, 5.64, 5.679], [4.778, 8.114, 9.352], [3.835, 1.949, 5.053], [0.667, 4.243, 6.509], [4.625, 6.351, 7.398], [8.202, 0.136, 6.025], [4.425, 3.103, 7.294], [7.179, 9.641, 5.213], [0.771, 4.534, 8.108], [8.822, 2.155, 8.254], [4.677, 1.736, 8.133], [5.497, 4.129, 9.188], [8.435, 2.931, 6.887], [2.184, 8.901, 9.583], [0.486, 2.156, 13.473], [4.771, 6.781, 12.087], [3.322, 2.357, 10.992], [1.352, 7.004, 6.139], [7.817, 1.752, 5.902], [5.42, 7.312, 5.052], [9.778, 3.491, 6.187], [9.756, 8.469, 9.368], [3.579, 0.453, 5.696], [8.173, 6.847, 13.762], [2.006, 3.444, 6.076], [3.633, 8.776, 10.269], [9.753, 10.49, 5.545], [1.272, 7.04, 7.773], [3.473, 7.738, 11.557], [5.799, 8.831, 5.618], [4.202, 10.06, 11.003], [2.869, 7.014, 5.591], [4.125, 1.879, 12.298], [7.788, 0.97, 8.668], [6.238, 1.427, 8.457], [0.658, 9.84, 6.041], [7.986, 4.227, 9.875], [2.009, 0.063, 5.486], [1.167, 6.17, 10.437], [0.725, 9.852, 7.65], [8.067, 0.226, 10.084], [0.139, 10.336, 10.432], [3.978, 0.544, 7.274], [3.627, 3.347, 5.899], [0.725, 3.149, 12.15], [3.556, 3.957, 11.027], [5.976, 8.555, 7.211], [4.214, 4.76, 5.3], [7.401, 4.099, 7.41], [1.469, 4.431, 12.761], [8.61, 6.231, 11.33], [3.812, 1.844, 9.525], [8.502, 4.599, 11.33], [1.505, 5.802, 8.887], [9.159, 9.572, 10.471], [5.07, 5.931, 10.766], [0.669, 9.345, 9.182], [9.812, 3.667, 11.568], [4.566, 9.791, 5.135], [4.319, 6.324, 5.795], [1.678, 2.287, 11.164], [3.073, 5.37, 8.961], [6.504, 4.145, 22.388], [9.091, 2.392, 23.487], [3.841, 9.394, 23.48], [4.436, 2.818, 15.603], [9.093, 9.392, 23.484], [7.944, 0.645, 23.912], [5.095, 5.893, 21.904], [2.373, 5.894, 22.099], [1.257, 4.145, 22.391], [5.298, 5.894, 19.76], [5.686, 4.182, 15.006], [-0.161, 2.426, 19.792], [9.09, 5.891, 23.486], [5.135, 4.148, 23.863], [9.683, 4.555, 14.628], [1.173, 4.089, 20.292], [-0.116, 7.647, 23.853], [0.629, 9.886, 17.927], [3.921, 3.619, 17.273], [1.257, 7.645, 22.383], [3.369, 9.66, 19.381], [7.943, 4.145, 23.915], [1.03, 5.392, 18.031], [-0.116, 4.14, 23.861], [3.49, 5.484, 19.413], [1.005, 0.596, 20.246], [2.423, 4.065, 18.526], [2.348, 0.625, 18.448], [5.539, 0.465, 18.196], [6.506, 7.64, 22.385], [9.138, 4.073, 19.758], [2.37, 2.397, 22.103], [6.358, 0.603, 20.331], [7.151, 9.765, 16.328], [8.0, 5.971, 16.146], [-0.154, 2.387, 21.905], [5.408, 2.264, 19.641], [7.625, 5.891, 22.093], [6.12, 7.667, 20.285], [5.091, 2.403, 21.903], [6.507, 0.645, 22.385], [2.37, 9.396, 22.091], [10.164, 9.526, 19.706], [5.133, 0.646, 23.852], [5.239, 9.419, 19.643], [7.566, 7.552, 17.495], [7.944, 7.638, 23.912], [6.381, 5.854, 18.077], [7.62, 2.396, 22.098], [2.694, 7.648, 23.91], [8.789, 6.406, 18.717], [3.841, 2.396, 23.489], [3.474, 2.154, 19.373], [1.255, 0.644, 22.385], [0.562, 7.725, 20.129], [2.694, 0.643, 23.91], [8.048, 2.5, 14.665], [-0.157, 9.396, 21.899], [5.135, 7.645, 23.856], [7.91, 4.448, 18.207], [7.624, 0.577, 18.098], [2.693, 4.148, 23.92], [3.842, 5.895, 23.489], [-0.018, 5.838, 19.633], [5.093, 9.39, 21.896], [8.358, 9.142, 18.694], [9.043, 0.911, 19.562], [6.182, 4.135, 20.196], [-0.15, 5.89, 21.906], [9.03, 1.06, 16.763], [-0.116, 0.64, 23.859], [7.617, 9.392, 22.103], [9.273, 3.669, 17.076], [9.743, 6.549, 14.99], [4.434, 0.015, 12.908], [7.408, 4.301, 12.491], [9.559, 8.034, 16.35], [6.973, 2.587, 18.284], [1.113, 2.373, 18.219], [4.666, 9.29, 14.514], [6.223, 7.483, 12.318], [1.918, 6.258, 12.406], [7.472, 4.568, 14.408], [8.533, 8.769, 11.75], [3.863, 6.057, 13.19], [7.383, 0.498, 14.561], [0.77, 7.035, 13.854], [6.427, 0.255, 12.917], [0.85, 0.998, 15.585], [5.591, 8.383, 17.813], [3.295, 0.442, 16.745], [4.942, 9.841, 16.358], [2.719, 2.557, 14.716], [5.642, 1.219, 15.519], [9.85, 2.666, 15.51], [10.116, 9.956, 16.117]]}, "run_times": ["melt and quench of 2 cells with the learned potential PET-MAD, 64 runs (168 atoms): 2,034 to 7,077 s each on 4 vCPUs (AMD EPYC, Intel Xeon).", "r²SCAN relaxation, 127 runs (168 atoms): 129 to 1,223 s each on 16 vCPUs (AMD EPYC, Intel Xeon).", "HSE06 single point, 4 runs (168 atoms): 592 to 696 s each on 16 vCPUs (AMD EPYC, Intel Xeon)."]}